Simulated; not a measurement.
{"series": "C in place of B at the dislocations of BP", "what_changes": "the dislocation", "about": "These values are gathered from the members' own records, and the series may have further members that aren't given here. A pair of members is compared in the methods that have both. The methods disagree on it if two put it in opposite orders, each by more than any stated margin, and it's otherwise too close to tell if one is within that margin. Signs are counted likewise. A percentage is null where the mean size is within the margin. Agreement between methods doesn't show that they're right.", "quantities": [{"quantity": "the binding energy at the best place found, with the Fermi level at mid-gap unless a note says otherwise, in eV (positive for attraction)", "methods_and_checks": ["Plane-wave PAW DFT, on periodic arrays of dislocations 1 to 4 nm apart. r²SCAN relaxed the structures, and the other methods are single points. This kind of calculation missed its small check against measurements. In Si, r²SCAN binds neutral O 44% and neutral B 90% more strongly than measured, and neutral Au 53% more weakly, though measurements average over sites. A weaker check of sites, mostly against images of nitride alloys, passed with 9 of 10: in eight cases in GaN, AlN and diamond (four from one experiment) r²SCAN puts the solute on the observed side of the core, as its size alone would, and in GaN it picks the dislocation that gathers more Al, but not the one that gathers more Mg. Binding energies in other hosts, and the charge levels, are unchecked."], "members": [{"member": "30° Shockley partial (B core)", "note": "Its charge is +1 at the core and +1 in the perfect crystal. Its record lists doubts.", "r²SCAN": 0.95, "HSE06": 0.97, "dielectric-dependent r²SCAN hybrid": 0.98}, {"member": "30° Shockley partial (P core)", "note": "Its charge is +1 at the core and +1 in the perfect crystal. Its record lists doubts.", "r²SCAN": 0.11, "HSE06": 0.11, "dielectric-dependent r²SCAN hybrid": 0.11}], "agreement": {"margin": 0.03, "all methods": {"on_each_member's_sign": {"agree": 2, "disagree": 0}, "on_each_pair's_order": {"agree": 1, "disagree": 0}}, "HSE06 against r²SCAN": {"on_each_member's_sign": {"agree": 2, "disagree": 0}, "on_each_pair's_order": {"agree": 1, "disagree": 0}, "mean_difference": 0.01, "mean_absolute_difference_as_percent_of_the_mean_size": 1.9, "mean_absolute_difference_in_changes_between_members_as_percent_of_their_mean_size": 2.4}, "dielectric-dependent r²SCAN hybrid against r²SCAN": {"on_each_member's_sign": {"agree": 2, "disagree": 0}, "on_each_pair's_order": {"agree": 1, "disagree": 0}, "mean_difference": 0.015, "mean_absolute_difference_as_percent_of_the_mean_size": 2.8, "mean_absolute_difference_in_changes_between_members_as_percent_of_their_mean_size": 3.6}}}]}